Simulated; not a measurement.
{"formula": "La2MnNi4Ge3", "space_group": "P-4m2", "property": "relaxed structure and formation energy", "method": {"name": "r²SCAN", "program": "dft", "known_error": "On magnetic metals in our tests, it missed measured formation enthalpies by 0.08 eV per atom and volumes by 2% on average. Its competing phases and elements may have used any of our builds. Put on one zero, their energies agreed within 0.13 meV per atom in nine of ten, but about one magnetic run in fifty ended in another state."}, "notes": ["A learned potential took the relaxation's first steps, and DFT finished it. No distortion of lower symmetry was looked for, except any that an order of spins or orbitals brings, so the crystal may be unstable against one.", "The hull is built from a list of measured and predicted phases of these elements, in the same method. Most of those were relaxed by a learned potential and then loosely by DFT, which in a few left the potential's cell as it was.", "In our tests the cohesive energies of 22 transition metals missed by 0.4 eV per atom on average, and a compound carries its elements' errors in proportion.", "The states at the Fermi level are averaged over about 0.1 eV.", "A label such as Ni1 counts that element's sites, in the structure's order.", "Our list of phases has no other structure of this formula, so none was compared.", "r²SCAN can give a metal moments that are too large, or that the real one lacks, and can choose the wrong order."], "values": {"formation_energy_eV_per_atom": -0.609, "energy_above_hull_meV_per_atom": 32, "cohesive_energy_eV_per_atom": 4.74, "band_gap_eV": 0.0, "states_at_fermi_level_per_eV_per_atom": 0.55, "unenhanced_sommerfeld_coefficient_mJ_per_K2_per_mol_of_atoms": 1.29, "density_g_per_cm3": 7.63, "volume_Å3_per_atom": 17.1, "magnetic_order": "antiferromagnetic", "kind_of_order_is_decided_in_this_method": true, "net_moment_μB_per_formula_unit": 0.0, "dimensions_of_bonding": 3, "is_polar": false, "nearest_neighbours_Å": {"Ni–Ge": 2.41, "Mn–Ni": 2.44, "La–Ni": 3.18}, "neighbours": {"La": "8 Ni (4 at 3.18 and 4 at 3.21 Å), 6 Ge (4 at 3.19 and 2 at 3.26 Å) and 2 Mn at 3.26 Å [1 more Ge at 3.60 Å]", "Mn": "4 Ni at 2.44 Å, 4 Ge at 2.96 Å and 4 La at 3.26 Å [distorted cuboctahedron]", "Ni1 and Ni2": "4 Ge at 2.41 Å, 4 Ni at 2.96 Å and 4 La at 3.18 Å", "Ni3": "3 Ge (1 at 2.43 and 2 at 2.44 Å), 2 Mn at 2.44 Å and 4 La at 3.21 Å", "Ge1": "4 Ni at 2.44 Å, 4 Mn at 2.96 Å and 4 La at 3.26 Å [distorted cuboctahedron]", "Ge2": "5 Ni (4 at 2.41 and 1 at 2.43 Å) and 4 La at 3.19 Å [1 more La at 3.60 Å]"}, "shortest_distances_of_other_pairs_Å": {"Ge–Ge": 3.82}, "lowest_mixture_of_other_formulas": [{"formula": "La3Ni4Ge4", "space_group": "Immm", "share_of_atoms": 0.55, "formation_energy_eV_per_atom": -0.739, "structure_is_by_analogy": true}, {"formula": "LaNi2Ge2", "space_group": "I4/mmm", "share_of_atoms": 0.25, "formation_energy_eV_per_atom": -0.701, "structure_is_from": "the Materials Project"}, {"formula": "MnNi", "space_group": "Pm-3m", "share_of_atoms": 0.2, "formation_energy_eV_per_atom": -0.292, "structure_is_from": "the Materials Project"}], "energy_above_that_mixture_meV_per_atom": 32}, "structure": {"cell": {"a": 4.181, "c": 9.784}, "sites": [["La", "2g", 0, 0.5, 0.2553], ["Mn", "1a", 0, 0, 0], ["Ni", "1c", 0.5, 0.5, 0.5], ["Ni", "1d", 0, 0, 0.5], ["Ni", "2g", 0, 0.5, 0.8716], ["Ge", "1b", 0.5, 0.5, 0], ["Ge", "2g", 0, 0.5, 0.6233]], "relaxed_in": "r²SCAN", "before_relaxation": {"source": "a calculated one from the Alexandria database", "space_group": "P-4m2", "cell": {"a": 4.194, "c": 9.825}, "sites": [["La", "2g", 0, 0.5, 0.2516], ["Mn", "1a", 0, 0, 0], ["Ni", "1c", 0.5, 0.5, 0.5], ["Ni", "1d", 0, 0, 0.5], ["Ni", "2g", 0, 0.5, 0.8682], ["Ge", "1b", 0.5, 0.5, 0], ["Ge", "2g", 0, 0.5, 0.6228]]}}, "notes_on_the_results": {"notes": ["The formation energy is relative to double hcp La, antiferromagnetic δ-Mn (lower in r²SCAN than its usual form), ferromagnetic fcc Ni and diamond Ge."]}, "run_times": {"relaxation_and_ground_state": ["The learned potential PET-OMat, first guess at the structure, which DFT may not use (10 atoms): 8 s on 4 vCPUs (Intel Xeon).", "r²SCAN single point (10 atoms, 64 k-points, spin-polarised): 3.0 min on 4 vCPUs (AMD EPYC).", "r²SCAN relaxation, 2 runs (spin-polarised): 21 s (10 atoms, 256 k-points, 4 steps) and 49 s (20 atoms, 147 k-points, 6 steps) on 16 vCPUs (AMD EPYC).", "r²SCAN single point, 8 runs (spin-polarised): from 20 s (20 atoms, 128 k-points, light settings) to 50 s (40 atoms, 81 k-points, light settings) on 16 vCPUs (AMD EPYC), summing to 3.9 min.", "r²SCAN single point, 2 runs (10 atoms, spin-polarised, light settings): 25 s (256 k-points) and 33 s (324 k-points) on 4 vCPUs (AMD EPYC).", "r²SCAN single point with band energies (20 atoms, 288 k-points, bands at 91 k-points, spin-polarised): 93 s on 16 vCPUs (AMD EPYC).", "Together these used 2.0 vCPU-hours."]}}